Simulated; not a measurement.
{"formula": "Ca2CuN2", "space_group": "I4/mmm", "property": "Bader charges", "method": {"name": "r²SCAN, with Bader's analysis of the density", "program": "our DFT code", "known_error": "In our tests on over 100 crystals, our DFT code's and VASP's mean charges of an element differed by 0.01 e in the median, and by about 0.3 e at most, in perchlorates, where our DFT code's match a calculation with all the electrons."}, "notes": ["A Bader charge is not an oxidation state: in a salt it's usually smaller, and in an alloy it also counts how the atoms share the space.", "Our own script averages the atoms' charges, and gives any maximum of the density on a bond between two like atoms of a non-metal or metalloid to those atoms.", "Electrons between the atoms, as in an electride, count as an atom's unless the density has a maximum there.", "The remaining notes are on the crystal's structure and ground state.", "r²SCAN can give a metal moments that are too large, or that the real one lacks, and can choose the wrong order."], "caution": "The crystal's structure or ground state is in some doubt; see the notes after the results.", "values": {"mean_charges_e": {"Ca": 1.46, "Cu": 0.28, "N": -1.6}, "mean_basin_volumes_Å3": {"Ca": 12.6, "Cu": 18.5, "N": 16.6}}, "structure": {"cell": {"a": 3.542, "c": 12.278}, "sites": [["Ca", "4e", 0, 0, 0.3436], ["Cu", "2a", 0, 0, 0], ["N", "4e", 0, 0, 0.1459]], "relaxed_in": "r²SCAN", "starting_structure": "a calculated one from the Alexandria database"}, "ground_state": {"method": "r²SCAN", "program": "our DFT code", "energy_above_hull_meV_per_atom": 31, "magnetic_order": "ferromagnetic", "kind_of_order_is_decided_in_this_method": false}, "notes_on_the_results": {"notes": ["The remaining notes are on the crystal's structure and ground state.", "The magnetic order is undecided, since the lowest states are too close to rank with confidence."]}, "run_times": {"this_property": ["Our DFT code, r²SCAN single point with Bader charges (5 atoms, 1,200 k-points, spin-polarised): 38 s on 4 vCPUs (AMD EPYC)."]}}